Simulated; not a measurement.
{"material": "amorphous SiO₂/largely crystalline HfO₂ with an oxide layer of 75% Pm and 25% Mg", "family": "dipole layers between amorphous silica and largely crystalline hafnia", "design": {"dopant": "Pm", "codopant": "Mg", "share": 25}, "added_cations_1e14_per_cm2": {"Mg": 1.81, "Pm": 5.44}, "method": "Learned potentials made this structure. NEP89 quenched the two films, and PET-MAD relaxed them, and then, with every mass set to 25 u, melted the middle of the stack at 5000 K, held it at 3200 K for 4.5 ps, cooled it to 1400 K in 9 ps and then to 100 K, and relaxed it. r²SCAN in our DFT code at 500 eV (PAW, Γ point, dipole correction) then relaxed it for up to 12 steps, towards 0.12 eV/Å. Atoms tagged 0 stayed where the potentials put them, and those tagged 2 moved as one body. The undoped stacks' and crystalline oxides' values were calculated beforehand in our DFT code, with the same PAW files. A threshold shift is the vacuum step of a blank, which is the same stack with a layer of HfO₂, less this stack's. The learned potential is poor for open 4f shells, so it melted La in place of Pm, and only the DFT relaxation tells the two apart. There Pm is trivalent, with its 4f electrons held in the core, so their levels are left out of the gap.", "check_against_measurements": "This method missed its check: for six elements, differences between mean shifts were 0.32 V off, where 0.25 was allowed and predicting no change gives 0.44. That supports a large change's direction, and not its size. The other quantities are unchecked. No measured shift was compared for Pm.", "limits": "There is no silicon channel, gate metal or fixed charge, and the layer was put at the interface by hand. The potentials have no explicit long-range electrostatics. PET-MAD's energies favour large dipoles more than r²SCAN's do, so it probably exaggerates differences between layers. The slab's free faces can set its gap. The melt's height is fixed by an assumed volume for each oxide, which the added thickness mostly repeats.", "note": "This is one small glass. Its step scatters from glass to glass by 0.6 to 1.2 V, depending on the layer, so only the mean of many is a prediction. A state's shares are as our DFT code divides it among the atoms, and another division would give other shares.", "caution": "Some of these results are doubtful; see the notes after them.", "zero_of_the_shifts": "The blank only adds HfO₂ to HfO₂, which should shift nothing, yet its vacuum step lies 0.26 ± 0.05 V from that of the stack with no layer, for an unknown cause. So the zero of these shifts is unsure by about that much, and those from the blank were mostly more negative than the measured ones.", "threshold_shift_of_all_cells_V": {"mean": -0.619, "standard_error": 0.078, "cells": 128, "mean_from_the_stack_with_no_layer": -0.355}, "r2SCAN": {"vacuum_step_hafnia_less_silica_eV": -1.118, "slab_gap_eV": 4.42, "highest_filled_state_shares": {"O": 0.95, "Si": 0.0, "Hf": 0.05, "Pm": 0.0, "Mg": 0.0}, "lowest_empty_state_shares": {"O": 0.4, "Si": 0.0, "Hf": 0.6, "Pm": 0.0, "Mg": 0.0}, "threshold_shift_V": -0.743, "largest_force_left_eV_per_angstrom": 0.097, "dopants": {"Mg": {"effective_coordination_number": 4.05, "oxygen_bond_angstrom": 2.055, "share_of_its_oxygens_on_Si": 0.25, "share_of_its_oxygens_on_Hf": 0.75}, "Pm": {"effective_coordination_number": 5.43, "oxygen_bond_angstrom": 2.361, "share_of_its_oxygens_on_Si": 0.41, "share_of_its_oxygens_on_Hf": 0.79}}, "Si_O_Si_bridges": 43, "oxygens_on_one_Si": 11, "O_O_bonds": 0}, "structure_from_the_learned_potentials": {"cell_angstrom": [10.5, 10.5, 29.0], "elements": "O O O O Si O Si O O O O O Si O O Si Si Si O Si Si O O O Si O Si O O Si O O O Si O O O O O Si Si O O Si O O O O O Si Si O O O O O O Si Si O Si O O O Si Si O O Si O O Si O Hf Hf O O O O O O O O O O O O Hf O O Hf Hf O O O Hf Hf O O Hf O Hf Hf O Hf Hf Hf Hf O O Hf O Hf O O O O O O O O O O Hf O O O O Hf Hf Hf Hf O O O O Hf O Hf O O Hf O O Pm Mg O Pm O O Pm Pm O O O Pm Mg O Pm O O O O", "tags": "0100111100100001010001101111000100100000111011001000101111110001101011012121122222111221122212221112111211211122221211112111212221121222222121111111111111111111111", "positions_angstrom": [[7.958, 3.794, 7.712], [5.922, 8.258, 10.092], [5.118, 6.359, 5.412], [9.864, 5.05, 6.161], [2.976, 9.558, 9.649], [0.914, 3.114, 9.983], [3.604, 4.577, 10.769], [7.197, 4.761, 11.735], [9.252, 0.925, 7.863], [0.346, 1.408, 5.73], [4.293, 6.044, 10.598], [6.62, 9.999, 7.726], [1.799, 3.466, 8.674], [5.679, 4.941, 7.5], [5.818, 0.955, 5.552], [8.682, 5.42, 11.755], [1.825, 1.175, 6.408], [4.746, 7.558, 11.038], [1.164, 7.209, 6.618], [4.845, 2.131, 6.103], [5.746, 4.946, 5.868], [6.285, 3.538, 9.728], [6.875, 2.156, 11.85], [1.703, 10.051, 6.413], [0.847, 3.582, 11.647], [3.412, 8.546, 10.866], [10.287, 9.304, 16.002], [9.843, 8.106, 13.004], [5.318, 7.782, 7.741], [0.31, 5.913, 7.192], [3.46, 8.271, 6.066], [9.958, 4.489, 11.448], [8.858, 8.914, 8.892], [5.643, 9.071, 8.674], [2.218, 0.384, 10.17], [2.117, 8.838, 8.492], [7.311, 4.863, 5.403], [4.976, 3.59, 5.351], [1.847, 2.175, 7.696], [2.095, 8.552, 6.893], [9.528, 7.526, 9.548], [1.093, 9.895, 12.202], [7.473, 0.345, 10.05], [9.296, 1.217, 6.233], [10.143, 9.699, 17.61], [3.288, 3.888, 9.322], [4.357, 10.012, 8.992], [9.771, 6.56, 8.218], [8.607, 6.657, 10.637], [6.4, 3.652, 8.184], [5.002, 7.804, 6.141], [8.697, 2.614, 5.657], [0.307, 7.954, 10.496], [8.28, 0.032, 5.684], [10.046, 0.368, 10.242], [5.348, 0.04, 11.93], [2.232, 4.548, 11.613], [8.855, 0.034, 9.197], [6.828, 0.53, 11.564], [8.714, 5.855, 13.314], [6.719, 10.214, 6.088], [3.318, 1.574, 5.83], [5.481, 2.404, 7.613], [7.877, 10.409, 12.667], [0.886, 0.558, 11.076], [8.514, 4.124, 6.215], [0.829, 1.874, 12.043], [6.064, 8.851, 5.464], [6.3, 3.529, 11.296], [7.372, 0.621, 16.642], [1.253, 4.799, 7.925], [0.644, 8.308, 12.099], [6.322, 2.559, 21.825], [2.331, 7.254, 16.927], [7.787, 2.557, 23.218], [7.798, 0.723, 19.509], [10.156, 4.188, 19.962], [1.069, 6.059, 21.828], [1.069, 9.564, 21.825], [1.072, 2.562, 21.835], [9.045, 9.572, 21.627], [3.833, 7.813, 23.584], [5.142, 0.945, 19.944], [8.098, 5.673, 18.496], [4.196, 5.763, 17.299], [6.639, 4.305, 23.647], [3.796, 9.574, 21.628], [3.57, 3.94, 16.578], [5.03, 4.143, 20.0], [3.831, 4.311, 23.594], [5.209, 7.808, 22.118], [7.792, 6.056, 23.216], [2.667, 8.691, 18.262], [1.394, 7.812, 23.637], [9.047, 2.56, 21.636], [5.203, 0.81, 22.117], [6.791, 8.996, 16.607], [6.16, 9.693, 14.704], [0.858, 3.712, 13.425], [10.453, 0.812, 22.12], [2.34, 3.516, 18.44], [7.693, 0.751, 14.561], [9.07, 9.593, 19.396], [6.644, 7.807, 23.643], [9.66, 6.092, 19.485], [4.036, 9.576, 19.405], [7.792, 9.561, 23.214], [0.678, 4.302, 17.338], [2.757, 0.784, 19.393], [10.299, 0.85, 19.87], [2.541, 6.059, 23.214], [6.319, 9.559, 21.828], [2.54, 2.561, 23.222], [9.079, 4.311, 23.591], [10.013, 2.64, 17.74], [1.387, 0.809, 23.646], [2.012, 5.302, 16.084], [3.496, 7.792, 15.43], [10.129, 7.962, 20.023], [5.305, 9.862, 17.784], [9.078, 0.809, 23.592], [5.075, 7.945, 19.992], [6.544, 7.188, 15.777], [3.743, 2.61, 19.567], [6.636, 0.81, 23.643], [6.492, 2.283, 14.567], [3.829, 0.812, 23.591], [1.391, 4.313, 23.649], [10.456, 7.812, 22.115], [8.998, 2.454, 19.494], [6.301, 1.246, 18.226], [10.455, 4.309, 22.123], [7.404, 2.968, 18.309], [9.046, 6.062, 21.631], [9.083, 7.813, 23.584], [3.799, 6.057, 21.631], [2.54, 9.564, 23.212], [3.796, 2.564, 21.636], [5.204, 4.306, 22.122], [0.625, 7.898, 15.933], [6.32, 6.055, 21.832], [1.094, 1.885, 14.319], [7.741, 8.572, 18.348], [4.556, 4.33, 14.935], [5.887, 6.034, 19.006], [4.671, 2.685, 13.76], [0.736, 6.107, 18.217], [1.252, 0.921, 17.786], [4.714, 3.703, 11.753], [1.771, 2.741, 16.047], [0.513, 5.999, 14.133], [3.874, 9.524, 13.529], [4.681, 2.514, 17.66], [1.819, 7.473, 12.804], [3.065, 1.402, 13.936], [7.56, 8.006, 13.428], [4.837, 6.342, 15.375], [9.372, 1.874, 14.752], [8.06, 3.566, 16.05], [0.765, 0.004, 15.424], [8.751, 9.229, 15.4], [9.858, 4.791, 15.94], [5.223, 7.619, 12.58]]}, "structure_after_r2SCAN": {"cell_angstrom": [10.5, 10.5, 29.0], "elements": "O O O O Si O Si O O O O O Si O O Si Si Si O Si Si O O O Si O Si O O Si O O O Si O O O O O Si Si O O Si O O O O O Si Si O O O O O O Si Si O Si O O O Si Si O O Si O O Si O Hf Hf O O O O O O O O O O O O Hf O O Hf Hf O O O Hf Hf O O Hf O Hf Hf O Hf Hf Hf Hf O O Hf O Hf O O O O O O O O O O Hf O O O O Hf Hf Hf Hf O O O O Hf O Hf O O Hf O O Pm Mg O Pm O O Pm Pm O O O Pm Mg O Pm O O O O", "tags": "0100111100100001010001101111000100100000111011001000101111110001101011012121122222111221122212221112111211211122221211112111212221121222222121111111111111111111111", "positions_angstrom": [[7.958, 3.794, 7.712], [5.888, 8.279, 10.118], [5.118, 6.359, 5.412], [9.864, 5.05, 6.161], [2.962, 9.6, 9.641], [0.843, 3.168, 9.93], [3.575, 4.631, 10.724], [7.115, 4.814, 11.649], [9.252, 0.925, 7.863], [0.346, 1.408, 5.73], [4.259, 6.107, 10.618], [6.62, 9.999, 7.726], [1.799, 3.466, 8.674], [5.679, 4.941, 7.5], [5.818, 0.955, 5.552], [8.563, 5.537, 11.672], [1.825, 1.175, 6.408], [4.698, 7.62, 11.084], [1.164, 7.209, 6.618], [4.845, 2.131, 6.103], [5.746, 4.946, 5.868], [6.311, 3.426, 9.719], [6.93, 2.16, 11.864], [1.703, 10.051, 6.413], [0.738, 3.738, 11.553], [3.378, 8.622, 10.896], [10.06, 9.743, 15.737], [9.75, 8.241, 12.886], [5.318, 7.782, 7.741], [0.31, 5.913, 7.192], [3.46, 8.271, 6.066], [9.84, 4.628, 11.284], [8.858, 8.914, 8.892], [5.643, 9.071, 8.674], [2.193, 0.445, 10.124], [2.117, 8.838, 8.492], [7.311, 4.863, 5.403], [4.976, 3.59, 5.351], [1.847, 2.175, 7.696], [2.095, 8.552, 6.893], [9.51, 7.539, 9.521], [1.118, 9.958, 12.156], [7.453, 0.427, 9.904], [9.296, 1.217, 6.233], [9.898, 10.233, 17.308], [3.291, 3.899, 9.291], [4.357, 10.012, 8.992], [9.771, 6.56, 8.218], [8.498, 6.76, 10.564], [6.4, 3.652, 8.184], [5.002, 7.804, 6.141], [8.697, 2.614, 5.657], [0.286, 7.995, 10.436], [8.28, 0.032, 5.684], [10.019, 0.391, 10.25], [5.235, 0.204, 11.622], [2.193, 4.592, 11.524], [8.867, 0.034, 9.173], [6.756, 0.564, 11.365], [8.533, 6.022, 13.215], [6.719, 10.214, 6.088], [3.318, 1.574, 5.83], [5.481, 2.404, 7.613], [7.746, 10.406, 12.477], [0.869, 0.643, 11.054], [8.514, 4.124, 6.215], [0.767, 1.999, 11.978], [6.064, 8.851, 5.464], [6.282, 3.526, 11.286], [7.176, 1.146, 16.238], [1.253, 4.799, 7.925], [0.597, 8.377, 12.029], [6.094, 3.234, 21.408], [2.17, 7.821, 16.574], [7.559, 3.232, 22.801], [7.529, 1.373, 19.1], [9.892, 4.849, 19.434], [0.841, 6.734, 21.412], [0.841, 10.239, 21.408], [0.844, 3.237, 21.418], [8.817, 10.247, 21.211], [3.605, 8.488, 23.167], [4.926, 1.586, 19.529], [7.669, 6.346, 18.272], [3.904, 6.422, 16.954], [6.411, 4.98, 23.23], [3.568, 10.248, 21.212], [3.305, 4.571, 16.267], [4.815, 4.796, 19.598], [3.603, 4.986, 23.178], [4.981, 8.482, 21.702], [7.564, 6.731, 22.8], [2.421, 9.338, 17.841], [1.166, 8.487, 23.22], [8.819, 3.235, 21.219], [4.975, 1.484, 21.7], [6.552, 9.552, 16.282], [5.886, 10.228, 14.398], [0.663, 3.987, 13.273], [10.225, 1.487, 21.703], [2.136, 4.207, 18.167], [7.425, 1.224, 14.133], [8.782, 10.228, 19.04], [6.416, 8.482, 23.226], [9.303, 6.796, 19.094], [3.784, 10.223, 18.988], [7.564, 10.236, 22.797], [0.414, 4.921, 17.246], [2.529, 1.429, 18.972], [10.044, 1.49, 19.483], [2.313, 6.734, 22.797], [6.091, 10.234, 21.412], [2.312, 3.236, 22.806], [8.851, 4.986, 23.174], [9.798, 3.138, 17.373], [1.159, 1.484, 23.23], [1.701, 5.82, 15.846], [3.308, 8.399, 15.067], [9.869, 8.628, 19.646], [5.059, 10.487, 17.384], [8.85, 1.484, 23.176], [4.825, 8.603, 19.584], [6.322, 7.739, 15.437], [3.544, 3.232, 19.172], [6.408, 1.484, 23.226], [6.296, 2.843, 14.312], [3.601, 1.487, 23.174], [1.163, 4.988, 23.232], [10.228, 8.487, 21.699], [8.72, 3.076, 19.086], [6.054, 1.857, 17.774], [10.227, 4.984, 21.706], [7.197, 3.556, 17.81], [8.818, 6.737, 21.215], [8.855, 8.488, 23.168], [3.571, 6.732, 21.214], [2.312, 10.239, 22.796], [3.568, 3.239, 21.22], [4.976, 4.981, 21.706], [0.397, 8.356, 15.622], [6.092, 6.73, 21.415], [1.02, 2.192, 14.171], [7.462, 9.164, 18.045], [4.22, 4.889, 14.585], [5.516, 6.682, 18.628], [4.438, 3.134, 13.672], [0.463, 6.79, 17.928], [0.932, 1.457, 17.493], [4.684, 3.732, 11.675], [1.635, 3.151, 15.834], [0.248, 6.248, 14.022], [3.816, 9.987, 13.325], [4.462, 3.144, 17.274], [1.684, 7.428, 12.698], [2.979, 1.694, 13.766], [7.518, 8.245, 13.4], [4.63, 6.932, 14.704], [9.145, 2.23, 14.411], [8.046, 3.852, 15.67], [0.554, 0.452, 15.208], [8.526, 9.648, 15.129], [9.577, 5.381, 15.846], [5.163, 7.705, 12.641]]}, "notes_on_the_results": {"known_limit": "Where our DFT code holds a lanthanide's 4f shell in the core, it uses pslibrary's PAW files with an added f projector. That projector was set by agreement with VASP, so a repeat in VASP isn't wholly independent. "}, "run_times": ["melt and quench of 2 cells with the learned potential PET-MAD, 64 runs (163 atoms): 2,687 to 6,973 s each on 4 vCPUs (AMD EPYC, Intel Xeon).", "r²SCAN relaxation in our DFT code, 128 runs (163 atoms): 160 to 1,145 s each on 16 vCPUs (AMD EPYC, Intel Xeon).", "HSE06 single point in our DFT code, 4 runs (163 atoms): 549 to 961 s each on 16 vCPUs (AMD EPYC, Intel Xeon)."]}